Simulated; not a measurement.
{"formula": "BaBPO5", "space_group": "P3_221", "property": "relaxed structure and formation energy", "method": {"name": "r²SCAN", "program": "dft", "known_error": "On oxides and halides in our tests, it missed measured formation enthalpies by 0.07 eV per atom and volumes by 1% on average. Its competing phases and elements may have used one too. Put on one zero, their energies agreed within 0.13 meV per atom in nine of ten, but about one magnetic run in fifty ended in another state."}, "notes": ["A learned potential took the relaxation's first steps, and DFT finished it. No distortion of lower symmetry was looked for, except any that an order of spins or orbitals brings, so the crystal may be unstable against one.", "The hull is built from a list of measured and predicted phases of these elements, in the same method. Most of those were relaxed by a learned potential and then loosely by DFT, which in a few left the potential's cell as it was.", "A label such as O1 counts that element's sites, in the structure's order.", "Our list of phases has no other structure of this formula, so none was compared.", "The gap in r²SCAN is typically 20 to 30% too narrow, by our tests."], "values": {"formation_energy_eV_per_atom": -2.907, "energy_above_hull_meV_per_atom": 0, "cohesive_energy_eV_per_atom": 6.13, "band_gap_eV": 6.4, "gap_is_direct": true, "least_direct_gap_eV": 6.4, "density_g_per_cm3": 4.18, "volume_Å3_per_atom": 12.86, "magnetic_order": "none", "dimensions_of_bonding": 3, "is_polar": false, "nearest_neighbours_Å": {"B–O": 1.44, "P–O": 1.5, "Ba–O": 2.68}, "neighbours": {"Ba": "10 O at 2.68 to 2.92 Å", "B": "4 O (2 at 1.44 and 2 at 1.52 Å)", "P": "4 O (2 at 1.50 and 2 at 1.59 Å)", "O1": "2 B at 1.44 Å (129° apart) and 2 Ba at 2.92 Å", "O2": "1 B at 1.52 Å, 1 P at 1.59 Å (B–O–P 126°) and 2 Ba at 2.91 and 2.92 Å", "O3": "1 P at 1.50 Å and 2 Ba at 2.68 and 2.82 Å"}, "lowest_mixture_of_other_formulas": [{"formula": "Ba3BP3O12", "space_group": "Ibca", "share_of_atoms": 0.731, "formation_energy_eV_per_atom": -2.968, "structure_is_from": "the Materials Project"}, {"formula": "BaB8O13", "space_group": "P4_122", "share_of_atoms": 0.211, "formation_energy_eV_per_atom": -2.699}, {"formula": "BPO4", "space_group": "I-4", "share_of_atoms": 0.058, "formation_energy_eV_per_atom": -2.48, "structure_is_from": "the Materials Project"}], "energy_above_that_mixture_meV_per_atom": -24}, "measured": ["Measured at an unlisted temperature: a = 7.114 Å and c = 6.993 Å (Pushcharovsky et al., Journal of Alloys and Compounds, 2002; COD 1511443). The relaxed volume is 0.7% larger. In the measured cell, the relaxed fractional coordinates put every atom within 0.02 Å of its measured place.", "Measured: volume 12.92 Å³/atom (diffraction).", "Measured: volume 12.75 Å³/atom (diffraction)."], "structure": {"cell": {"a": 7.136, "c": 6.996}, "sites": [["Ba", "3a", 0.3939, 0, "2/3"], ["B", "3a", 0.9069, 0, "2/3"], ["P", "3b", 0.3891, 0, "1/6"], ["O", "3b", 0.9596, 0, "1/6"], ["O", "6c", 0.1391, 0.3216, 0.9633], ["O", "6c", 0.1433, 0.5702, 0.7006]], "relaxed_in": "r²SCAN", "before_relaxation": {"source": "a measured one from the Crystallography Open Database", "space_group": "P3_221", "cell": {"a": 7.114, "c": 6.993}, "sites": [["Ba", "3a", 0.395, 0, "2/3"], ["B", "3a", 0.907, 0, "2/3"], ["P", "3b", 0.3896, 0, "1/6"], ["O", "3b", 0.9589, 0, "1/6"], ["O", "6c", 0.1395, 0.323, 0.9621], ["O", "6c", 0.1438, 0.5712, 0.7017]]}}, "notes_on_the_results": {"notes": ["Through its 10 O, Ba shares edges with 4 Ba, 4 B and 2 P, and corners with 2 Ba and 4 P. Through its 4 O, B shares edges with 4 Ba, and corners with 2 B (B–O–B 129°) and 2 P. Through its 4 O, P shares edges with 2 Ba, and corners with 4 Ba and 2 B.", "The formation energy is relative to bcc Ba, α-rhombohedral B, black P (measured enthalpies usually start from red P or else from white P, which lies higher) and O₂ molecules.", "The relaxed crystal is itself among the listed phases, one from the Materials Project, and the Materials Project or the COD lists a sample in its space group.", "No moments survive from a start with parallel spins.", "The band gap is direct, at Γ."]}, "run_times": {"relaxation_and_ground_state": ["r²SCAN single point, 2 runs (24 atoms): 15 s (48 k-points, spin-polarised) and 19 s (144 k-points) on 4 vCPUs (AMD EPYC).", "r²SCAN relaxation (24 atoms, 48 k-points, 5 steps): 6 s on 16 vCPUs (AMD EPYC).", "r²SCAN single point with band energies (24 atoms, 48 k-points, bands at 39 k-points): 14 s on 16 vCPUs (AMD EPYC).", "r²SCAN single point with band energies (24 atoms, 48 k-points, bands at 3 k-points): 17 s on 4 vCPUs (AMD EPYC).", "Together these used 8.7 vCPU-minutes."]}}